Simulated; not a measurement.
{"formula": "SrClF", "space_group": "P4/nmm", "property": "the elastic constants, and the bulk, shear and Young's moduli", "method": {"name": "small strains, starting from the crystal as relaxed in BLYP", "program": "our DFT code", "run_in": "BLYP", "as_run": ["Our DFT code strained the relaxed crystal, in BLYP."], "in_general": "The cell is strained slightly along each independent direction, its atoms are relaxed, and the elastic constants are read from the stresses, in the ground state's own method and magnetic order. The moduli are Hill's means for a dense polycrystal at 0 K. They say how a perfect crystal gives at first, and nothing of when it yields or breaks. Our DFT code, VASP or ABINIT gives the forces and stresses, and our own scripts fit the constants to them. Outside our DFT code they also relax the atoms, and they correct VASP's stress for its cutoff."}, "notes": ["Our DFT code strained the relaxed crystal, in BLYP."], "structure": {"origin_choice": 2, "cell": {"a": 4.217, "c": 7.169}, "sites": [["Sr", "2c", 0.25, 0.25, 0.1985], ["Cl", "2c", 0.25, 0.25, 0.6444], ["F", "2a", 0.75, 0.25, 0]], "relaxed_in": "BLYP", "starting_structure": "a measured one from the Crystallography Open Database"}, "values": {"bulk_modulus_in_GPa": 43, "shear_modulus_in_GPa": 20, "Young's_modulus_in_GPa": 53}, "notes_on_the_results": {"notes": ["Elastic constants in GPa (atoms relaxed under strains of about 1%, x along a and y in the plane of a and b): C₁₁ = 77.2, C₁₂ = 23.3, C₁₃ = 34.0, C₃₃ = 54.9, C₄₄ = 21.6, C₆₆ = 23.0.", "A polycrystal, by Hill's mean: bulk modulus 43.4 GPa, shear modulus 20.4 GPa, Young's modulus 52.8 GPa, Poisson's ratio 0.30."]}, "run_times": {"this_calculation": ["Our DFT code, BLYP relaxation in a fixed cell for the elastic constants, 5 runs (6 atoms, 150 k-points): from 4 s (1 step) to 8 s (4 steps) on 4 vCPUs (Intel Xeon), summing to 34 s."]}}